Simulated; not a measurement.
{"series": "A free film of a compound in the phase rutile (P4₂/mnm) with (100) faces, 6 layers of cations thick, at its crystal's own lattice, bare", "what_changes": "the compound", "about": "These values are gathered from the members' own records, and the series may have further members that aren't given here. A pair of members is compared in the methods that have both. The methods disagree on it if two put it in opposite orders, each by more than any stated margin, and it's otherwise too close to tell if one is within that margin. Signs are counted likewise. A percentage is null where the mean size is within the margin. Agreement between methods doesn't show that they're right.", "quantities": [{"quantity": "the mean surface energy of its two faces, in J/m²", "methods_and_checks": ["Single points, in VASP unless another code is named, on r²SCAN+rVV10 structures that the learned potential PET-MAD searched, at 0 K with static nuclei. One-shot HSE06 is HSE06's energy and levels on r²SCAN+rVV10's orbitals, without self-consistency. r²SCAN+rVV10's bare surface energies, as means over Wulff shapes, against 17 measured on oxides, nearly all by calorimetry on powders: 28% off on average (our mark is 25%), and 7 are too large in size; the changes between them are 79% off (mark 50%), and 37 of 49 go the right way. This missed our marks. The measurements disagree too: monoclinic ZrO2 has 3.45 J/m² by its heat of solution (Radha et al., 2009), and 1.93 by that of adsorbing water (Drazin and Castro, 2015). r²SCAN+rVV10's shifts of the outer atoms, against 18 from diffraction on TiO2, Al2O3, MgO and ZnO: 64% off on average (our mark is 40%), and 12 are too large in size; 16 of 18 have the right sign. This missed our marks. A search with twice the effort, from another seed, found a lower form, by over 0.02 J/m², in 0 of 40 bare films that keep their phase. The largest gain was 0.00 J/m², or 0% of their mean surface energy. The records give the forms so found, but a film with no such start may have missed as much."], "members": [{"member": "TiO2", "r²SCAN+rVV10": 1.164, "r²SCAN": 0.92, "PBEsol": 0.813, "LDA": 1.073, "one-shot HSE06": 0.752, "HSE06": 0.764}, {"member": "SnO2", "r²SCAN+rVV10": 1.682, "r²SCAN": 1.453, "PBEsol": 1.267, "LDA": 1.537, "one-shot HSE06": 1.344}, {"member": "GeO2", "r²SCAN+rVV10": 1.475, "r²SCAN": 1.193, "PBEsol": 1.034, "LDA": 1.37, "one-shot HSE06": 1.042, "HSE06": 1.035}], "agreement": {"margin": 0.02, "all methods": {"on_each_member's_sign": {"agree": 3, "disagree": 0}, "on_each_pair's_order": {"agree": 3, "disagree": 0}}, "r²SCAN against r²SCAN+rVV10": {"on_each_member's_sign": {"agree": 3, "disagree": 0}, "on_each_pair's_order": {"agree": 3, "disagree": 0}, "mean_difference": -0.252, "mean_absolute_difference_as_percent_of_the_mean_size": 17.5, "mean_absolute_difference_in_changes_between_members_as_percent_of_their_mean_size": 10.2}, "PBEsol against r²SCAN+rVV10": {"on_each_member's_sign": {"agree": 3, "disagree": 0}, "on_each_pair's_order": {"agree": 3, "disagree": 0}, "mean_difference": -0.402, "mean_absolute_difference_as_percent_of_the_mean_size": 27.9, "mean_absolute_difference_in_changes_between_members_as_percent_of_their_mean_size": 17.4}, "LDA against r²SCAN+rVV10": {"on_each_member's_sign": {"agree": 3, "disagree": 0}, "on_each_pair's_order": {"agree": 3, "disagree": 0}, "mean_difference": -0.114, "mean_absolute_difference_as_percent_of_the_mean_size": 7.9, "mean_absolute_difference_in_changes_between_members_as_percent_of_their_mean_size": 10.4}, "one-shot HSE06 against r²SCAN+rVV10": {"on_each_member's_sign": {"agree": 3, "disagree": 0}, "on_each_pair's_order": {"agree": 3, "disagree": 0}, "mean_difference": -0.394, "mean_absolute_difference_as_percent_of_the_mean_size": 27.4, "mean_absolute_difference_in_changes_between_members_as_percent_of_their_mean_size": 18.3}, "HSE06 against r²SCAN+rVV10": {"on_each_member's_sign": {"agree": 2, "disagree": 0}, "on_each_pair's_order": {"agree": 1, "disagree": 0}, "mean_difference": -0.42, "mean_absolute_difference_as_percent_of_the_mean_size": 31.8, "mean_absolute_difference_in_changes_between_members_as_percent_of_their_mean_size": 12.9}}}, {"quantity": "the film's energy over the compound's usual crystal, in meV per cation", "methods_and_checks": ["Single points, in VASP unless another code is named, on r²SCAN+rVV10 structures that the learned potential PET-MAD searched, at 0 K with static nuclei. One-shot HSE06 is HSE06's energy and levels on r²SCAN+rVV10's orbitals, without self-consistency. r²SCAN+rVV10's bare surface energies, as means over Wulff shapes, against 17 measured on oxides, nearly all by calorimetry on powders: 28% off on average (our mark is 25%), and 7 are too large in size; the changes between them are 79% off (mark 50%), and 37 of 49 go the right way. This missed our marks. The measurements disagree too: monoclinic ZrO2 has 3.45 J/m² by its heat of solution (Radha et al., 2009), and 1.93 by that of adsorbing water (Drazin and Castro, 2015). r²SCAN+rVV10's shifts of the outer atoms, against 18 from diffraction on TiO2, Al2O3, MgO and ZnO: 64% off on average (our mark is 40%), and 12 are too large in size; 16 of 18 have the right sign. This missed our marks. A search with twice the effort, from another seed, found a lower form, by over 0.02 J/m², in 0 of 40 bare films that keep their phase. The largest gain was 0.00 J/m², or 0% of their mean surface energy. The records give the forms so found, but a film with no such start may have missed as much."], "members": [{"member": "TiO2", "r²SCAN+rVV10": 327.5, "r²SCAN": 258.9, "PBEsol": 228.8, "LDA": 301.9, "one-shot HSE06": 211.5, "HSE06": 215.0}, {"member": "SnO2", "r²SCAN+rVV10": 531.7, "r²SCAN": 459.3, "PBEsol": 400.7, "LDA": 485.9, "one-shot HSE06": 424.8}, {"member": "GeO2", "r²SCAN+rVV10": 388.5, "r²SCAN": 314.4, "PBEsol": 272.4, "LDA": 360.8, "one-shot HSE06": 274.6, "HSE06": 272.7}], "agreement": {"margin": 3.0, "all methods": {"on_each_member's_sign": {"agree": 3, "disagree": 0}, "on_each_pair's_order": {"agree": 3, "disagree": 0}}, "r²SCAN against r²SCAN+rVV10": {"on_each_member's_sign": {"agree": 3, "disagree": 0}, "on_each_pair's_order": {"agree": 3, "disagree": 0}, "mean_difference": -71.7, "mean_absolute_difference_as_percent_of_the_mean_size": 17.2, "mean_absolute_difference_in_changes_between_members_as_percent_of_their_mean_size": 2.7}, "PBEsol against r²SCAN+rVV10": {"on_each_member's_sign": {"agree": 3, "disagree": 0}, "on_each_pair's_order": {"agree": 3, "disagree": 0}, "mean_difference": -115.0, "mean_absolute_difference_as_percent_of_the_mean_size": 27.7, "mean_absolute_difference_in_changes_between_members_as_percent_of_their_mean_size": 15.8}, "LDA against r²SCAN+rVV10": {"on_each_member's_sign": {"agree": 3, "disagree": 0}, "on_each_pair's_order": {"agree": 3, "disagree": 0}, "mean_difference": -33.0, "mean_absolute_difference_as_percent_of_the_mean_size": 7.9, "mean_absolute_difference_in_changes_between_members_as_percent_of_their_mean_size": 9.9}, "one-shot HSE06 against r²SCAN+rVV10": {"on_each_member's_sign": {"agree": 3, "disagree": 0}, "on_each_pair's_order": {"agree": 3, "disagree": 0}, "mean_difference": -112.0, "mean_absolute_difference_as_percent_of_the_mean_size": 27.0, "mean_absolute_difference_in_changes_between_members_as_percent_of_their_mean_size": 4.5}, "HSE06 against r²SCAN+rVV10": {"on_each_member's_sign": {"agree": 2, "disagree": 0}, "on_each_pair's_order": {"agree": 1, "disagree": 0}, "mean_difference": -114.0, "mean_absolute_difference_as_percent_of_the_mean_size": 31.9, "mean_absolute_difference_in_changes_between_members_as_percent_of_their_mean_size": 5.4}}}, {"quantity": "the film's gap, in eV", "methods_and_checks": ["Single points, in VASP unless another code is named, on r²SCAN+rVV10 structures that the learned potential PET-MAD searched, at 0 K with static nuclei. One-shot HSE06 is HSE06's energy and levels on r²SCAN+rVV10's orbitals, without self-consistency. The crystals' ionisation energies in HSE06, one-shot or self-consistent, against 9 from photoemission on oxides and GaN: 7% off on average (our mark is 10%), and 3 are too large in size; the changes between them are 71% off (mark 50%), and 24 of 27 go the right way. This missed our marks. A search with twice the effort, from another seed, found a lower form, by over 0.02 J/m², in 0 of 40 bare films that keep their phase. The largest gain was 0.00 J/m², or 0% of their mean surface energy. The records give the forms so found, but a film with no such start may have missed as much. One-shot gaps are wider than self-consistent ones by 10% in TiO2, 32% in CeO2, and within 5% of them in our other compounds that had both."], "members": [{"member": "TiO2", "r²SCAN+rVV10": 2.56, "one-shot HSE06": 4.17, "HSE06": 3.75}, {"member": "SnO2", "r²SCAN+rVV10": 2.08, "one-shot HSE06": 3.06}, {"member": "GeO2", "r²SCAN+rVV10": 2.77, "one-shot HSE06": 3.97, "HSE06": 4.03}], "agreement": {"margin": 0.05, "all methods": {"on_each_member's_sign": {"agree": 3, "disagree": 0}, "on_each_pair's_order": {"agree": 2, "disagree": 1}}, "one-shot HSE06 against r²SCAN+rVV10": {"on_each_member's_sign": {"agree": 3, "disagree": 0}, "on_each_pair's_order": {"agree": 2, "disagree": 1}, "mean_difference": 1.26, "mean_absolute_difference_as_percent_of_the_mean_size": 51.1, "mean_absolute_difference_in_changes_between_members_as_percent_of_their_mean_size": 91.3}, "HSE06 against r²SCAN+rVV10": {"on_each_member's_sign": {"agree": 2, "disagree": 0}, "on_each_pair's_order": {"agree": 1, "disagree": 0}, "mean_difference": 1.23, "mean_absolute_difference_as_percent_of_the_mean_size": 46.0, "mean_absolute_difference_in_changes_between_members_as_percent_of_their_mean_size": 33.3}}}, {"quantity": "the crystal's ionisation energy through the film's faces, as their mean, in eV", "methods_and_checks": ["Single points, in VASP unless another code is named, on r²SCAN+rVV10 structures that the learned potential PET-MAD searched, at 0 K with static nuclei. One-shot HSE06 is HSE06's energy and levels on r²SCAN+rVV10's orbitals, without self-consistency. The crystals' ionisation energies in HSE06, one-shot or self-consistent, against 9 from photoemission on oxides and GaN: 7% off on average (our mark is 10%), and 3 are too large in size; the changes between them are 71% off (mark 50%), and 24 of 27 go the right way. This missed our marks. A search with twice the effort, from another seed, found a lower form, by over 0.02 J/m², in 0 of 40 bare films that keep their phase. The largest gain was 0.00 J/m², or 0% of their mean surface energy. The records give the forms so found, but a film with no such start may have missed as much. One-shot gaps are wider than self-consistent ones by 10% in TiO2, 32% in CeO2, and within 5% of them in our other compounds that had both."], "members": [{"member": "TiO2", "r²SCAN+rVV10": 7.68, "one-shot HSE06": 8.37, "HSE06": 8.44}, {"member": "SnO2", "r²SCAN+rVV10": 8.36, "one-shot HSE06": 9.23}, {"member": "GeO2", "r²SCAN+rVV10": 8.64, "one-shot HSE06": 9.55, "HSE06": 9.57}], "agreement": {"margin": 0.05, "all methods": {"on_each_member's_sign": {"agree": 3, "disagree": 0}, "on_each_pair's_order": {"agree": 3, "disagree": 0}}, "one-shot HSE06 against r²SCAN+rVV10": {"on_each_member's_sign": {"agree": 3, "disagree": 0}, "on_each_pair's_order": {"agree": 3, "disagree": 0}, "mean_difference": 0.823, "mean_absolute_difference_as_percent_of_the_mean_size": 10.0, "mean_absolute_difference_in_changes_between_members_as_percent_of_their_mean_size": 22.9}, "HSE06 against r²SCAN+rVV10": {"on_each_member's_sign": {"agree": 2, "disagree": 0}, "on_each_pair's_order": {"agree": 1, "disagree": 0}, "mean_difference": 0.845, "mean_absolute_difference_as_percent_of_the_mean_size": 10.4, "mean_absolute_difference_in_changes_between_members_as_percent_of_their_mean_size": 17.7}}}, {"quantity": "the mean surface stress, in N/m", "methods_and_checks": ["Single points, in VASP unless another code is named, on r²SCAN+rVV10 structures that the learned potential PET-MAD searched, at 0 K with static nuclei. One-shot HSE06 is HSE06's energy and levels on r²SCAN+rVV10's orbitals, without self-consistency. It hasn't been checked against measurements. A search with twice the effort, from another seed, found a lower form, by over 0.02 J/m², in 0 of 40 bare films that keep their phase. The largest gain was 0.00 J/m², or 0% of their mean surface energy. The records give the forms so found, but a film with no such start may have missed as much."], "members": [{"member": "TiO2", "r²SCAN+rVV10": 0.06}, {"member": "SnO2", "r²SCAN+rVV10": 2.29}, {"member": "GeO2", "r²SCAN+rVV10": 2.67}]}]}